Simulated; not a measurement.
{"series": "Wet etching of SiF₃–OSO₂OH, with 3 further water molecules", "what_changes": "the etchant", "about": "These values are gathered from the members' own records, and the series may have further members that aren't given here. A pair of members is compared in the methods that have both. The methods disagree on it if two put it in opposite orders, each by more than any stated margin, and it's otherwise too close to tell if one is within that margin. Signs are counted likewise. A percentage is null where the mean size is within the margin. Agreement between methods doesn't show that they're right.", "quantities": [{"quantity": "the free-energy barrier at 25 °C, in kJ/mol, as the largest rise from the separate reactants, their complex or an intermediate", "methods_and_checks": ["Each cluster is a free molecule, whose name gives the bond that breaks after a dash, or as atoms 1 and 2 of its SMILES, and one step's rate isn't a film's etch rate. The functionals' values are def2-TZVPD single points by PySCF 2.15.1, in SMD water unless another continuum is named, on B3LYP-D4's structures, which a learned potential proposed, and with B3LYP-D4's vibrations. Any CCSD(T) is Psi4 1.11's DLPNO, with MP2's correction to the basis limit and ωB97M-V's solvation. The separate reactants are the cluster alone, and the etchant with its waters, each at 1 mol/L but for water, which is pure. Every method's barrier is along the path whose top is the lowest found by ωB97M-V, though it may start from a minimum beside that path, and every method's highest free energy is on that same path, which needn't be the lowest by the other methods. These calculations missed their check against measurements. ωB97M-V's barriers are 13 kJ/mol (17%) off on average for molecules in water, and order 49 of 53 clearly different pairs rightly, but its differences are about as far off as the measured ones are large. Against films' etch rates it's 27 kJ/mol (30%) off for Si, Ge and their compounds, and 44 (54%) too low for metals' oxides. It orders only 24 of 35 clear pairs of films rightly, and wrongly makes nitride faster than silica in dilute HF, and Ge slower than Si in H₂O₂.", {"for": ["OH⁻", "H₃O⁺ (hydrolysis)", "water, helped by H₃PO₄"], "about": "Water's own path also runs in such a bath, so a barrier above water's doesn't mean that this etchant slows the step."}, {"for": ["H₃O⁺ (hydrolysis)"], "about": "H₃O⁺ has to stay beside the bond, and one of its own few waters attacks, so its barrier is probably higher than in a bath. "}, {"for": ["HF with H₃O⁺"], "about": "The etchant's parts start together, and the cost of bringing them together from a dilute bath is left out."}], "members": [{"member": "water", "note": "Associative. Its record lists a doubt.", "ωB97M-V": 15.9, "PBE0-D3(BJ)": 17.0, "r²SCAN-D4": 15.3, "LC-ωPBE-D3(BJ)": 19.4, "ωB97M-V in C-PCM": 25.7}, {"member": "OH⁻", "note": "Associative.", "ωB97M-V": 21.2, "PBE0-D3(BJ)": 19.9, "r²SCAN-D4": 18.9, "LC-ωPBE-D3(BJ)": 25.0, "ωB97M-V in C-PCM": 21.3}, {"member": "H₃O⁺ (hydrolysis)", "note": "Associative. Its record lists a doubt.", "ωB97M-V": 24.7, "PBE0-D3(BJ)": 31.3, "r²SCAN-D4": 27.2, "LC-ωPBE-D3(BJ)": 22.5, "ωB97M-V in C-PCM": 51.0}, {"member": "HF", "note": "Associative.", "ωB97M-V": 19.3, "PBE0-D3(BJ)": 22.9, "r²SCAN-D4": 17.4, "LC-ωPBE-D3(BJ)": 20.5, "ωB97M-V in C-PCM": 28.6}, {"member": "F⁻", "note": "Associative.", "ωB97M-V": 20.9, "PBE0-D3(BJ)": 23.1, "r²SCAN-D4": 20.2, "LC-ωPBE-D3(BJ)": 25.3, "ωB97M-V in C-PCM": 17.9}, {"member": "HF₂⁻", "note": "Associative.", "ωB97M-V": 18.0, "PBE0-D3(BJ)": 23.0, "r²SCAN-D4": 19.0, "LC-ωPBE-D3(BJ)": 23.8, "ωB97M-V in C-PCM": 19.9}, {"member": "HF with H₃O⁺", "note": "Associative. Its zero leaves out the coming together of HF and H₃O⁺ from a dilute bath, whose free energy is +21 kJ/mol by ωB97M-V at 1 mol/L, from three waters round each.", "ωB97M-V": 16.4, "PBE0-D3(BJ)": 22.2, "r²SCAN-D4": 17.4, "LC-ωPBE-D3(BJ)": 20.1, "ωB97M-V in C-PCM": 49.6}, {"member": "H₃PO₄", "note": "Associative.", "ωB97M-V": 37.3, "r²SCAN-D4": 32.6, "LC-ωPBE-D3(BJ)": 36.3, "ωB97M-V in C-PCM": 39.4}, {"member": "water, helped by H₃PO₄", "note": "Associative. Its record lists a doubt.", "ωB97M-V": 28.1, "PBE0-D3(BJ)": 31.2, "r²SCAN-D4": 29.7, "LC-ωPBE-D3(BJ)": 31.4, "ωB97M-V in C-PCM": 31.5}]}, {"quantity": "the path's highest free energy above the separate reactants at 25 °C, in kJ/mol", "methods_and_checks": ["Each cluster is a free molecule, whose name gives the bond that breaks after a dash, or as atoms 1 and 2 of its SMILES, and one step's rate isn't a film's etch rate. The functionals' values are def2-TZVPD single points by PySCF 2.15.1, in SMD water unless another continuum is named, on B3LYP-D4's structures, which a learned potential proposed, and with B3LYP-D4's vibrations. Any CCSD(T) is Psi4 1.11's DLPNO, with MP2's correction to the basis limit and ωB97M-V's solvation. The separate reactants are the cluster alone, and the etchant with its waters, each at 1 mol/L but for water, which is pure. Every method's barrier is along the path whose top is the lowest found by ωB97M-V, though it may start from a minimum beside that path, and every method's highest free energy is on that same path, which needn't be the lowest by the other methods. These calculations missed their check against measurements. ωB97M-V's barriers are 13 kJ/mol (17%) off on average for molecules in water, and order 49 of 53 clearly different pairs rightly, but its differences are about as far off as the measured ones are large. Against films' etch rates it's 27 kJ/mol (30%) off for Si, Ge and their compounds, and 44 (54%) too low for metals' oxides. It orders only 24 of 35 clear pairs of films rightly, and wrongly makes nitride faster than silica in dilute HF, and Ge slower than Si in H₂O₂.", {"for": ["OH⁻", "H₃O⁺ (hydrolysis)", "water, helped by H₃PO₄"], "about": "Water's own path also runs in such a bath, so a barrier above water's doesn't mean that this etchant slows the step."}, {"for": ["H₃O⁺ (hydrolysis)"], "about": "H₃O⁺ has to stay beside the bond, and one of its own few waters attacks, so its barrier is probably higher than in a bath. "}, {"for": ["HF with H₃O⁺"], "about": "The etchant's parts start together, and the cost of bringing them together from a dilute bath is left out."}], "members": [{"member": "water", "ωB97M-V": -41.8, "PBE0-D3(BJ)": -47.6, "r²SCAN-D4": -50.9, "LC-ωPBE-D3(BJ)": -43.4, "ωB97M-V in C-PCM": -13.4}, {"member": "OH⁻", "ωB97M-V": -138.3, "PBE0-D3(BJ)": -132.1, "r²SCAN-D4": -135.2, "LC-ωPBE-D3(BJ)": -129.6, "ωB97M-V in C-PCM": -140.0}, {"member": "H₃O⁺ (hydrolysis)", "ωB97M-V": 17.2, "PBE0-D3(BJ)": 19.9, "r²SCAN-D4": 14.6, "LC-ωPBE-D3(BJ)": 16.5, "ωB97M-V in C-PCM": 51.0}, {"member": "HF", "ωB97M-V": -17.7, "PBE0-D3(BJ)": -19.3, "r²SCAN-D4": -27.5, "LC-ωPBE-D3(BJ)": -18.0, "ωB97M-V in C-PCM": 6.8}, {"member": "F⁻", "ωB97M-V": -70.9, "PBE0-D3(BJ)": -72.5, "r²SCAN-D4": -78.5, "LC-ωPBE-D3(BJ)": -65.1, "ωB97M-V in C-PCM": -73.8}, {"member": "HF₂⁻", "ωB97M-V": -47.9, "PBE0-D3(BJ)": -56.2, "r²SCAN-D4": -63.4, "LC-ωPBE-D3(BJ)": -46.2, "ωB97M-V in C-PCM": -44.0}, {"member": "HF with H₃O⁺", "ωB97M-V": 11.0, "PBE0-D3(BJ)": 13.1, "r²SCAN-D4": 7.3, "LC-ωPBE-D3(BJ)": 14.7, "ωB97M-V in C-PCM": 49.6}, {"member": "H₃PO₄", "ωB97M-V": -31.0, "r²SCAN-D4": -36.2, "LC-ωPBE-D3(BJ)": -32.4, "ωB97M-V in C-PCM": -14.0}, {"member": "water, helped by H₃PO₄", "ωB97M-V": -28.5, "PBE0-D3(BJ)": -28.3, "r²SCAN-D4": -31.5, "LC-ωPBE-D3(BJ)": -30.1, "ωB97M-V in C-PCM": -12.3}]}, {"quantity": "the free energy of the whole reaction with the neutral reagent, between separate molecules with no explicit water at 25 °C, in kJ/mol", "methods_and_checks": ["Each cluster is a free molecule, whose name gives the bond that breaks after a dash, or as atoms 1 and 2 of its SMILES, and one step's rate isn't a film's etch rate. The functionals' values are def2-TZVPD single points by PySCF 2.15.1, in SMD water unless another continuum is named, on B3LYP-D4's structures, which a learned potential proposed, and with B3LYP-D4's vibrations. Any CCSD(T) is Psi4 1.11's DLPNO, with MP2's correction to the basis limit and ωB97M-V's solvation. The separate reactants are the cluster alone, and the etchant with its waters, each at 1 mol/L but for water, which is pure.", "Against eight measured equilibria, ωB97M-V's net reactions are 28 kJ/mol (109%) too favourable for the four in which HF replaces a borate's OH, and 6 (47%) off on average for the rest.", {"for": ["HF"], "about": "Against the NBS tables (Wagman et al., J. Phys. Chem. Ref. Data 11, Suppl. 2, 1982), ωB97M-V in SMD hydrates a lone HF 14 kJ/mol (43%) too weakly, and a water 4 kJ/mol (16%) too strongly, which by itself makes the side with HF too high."}], "members": [{"member": "water", "ωB97M-V": -49.6, "PBE0-D3(BJ)": -49.8, "r²SCAN-D4": -49.1, "LC-ωPBE-D3(BJ)": -49.2, "CCSD(T)": -48.2, "ωB97M-V in C-PCM": -48.1}, {"member": "HF", "ωB97M-V": -61.4, "PBE0-D3(BJ)": -60.6, "r²SCAN-D4": -63.9, "LC-ωPBE-D3(BJ)": -58.8, "CCSD(T)": -62.6, "ωB97M-V in C-PCM": -57.4}, {"member": "H₃PO₄", "ωB97M-V": -25.2, "PBE0-D3(BJ)": -25.8, "r²SCAN-D4": -24.3, "LC-ωPBE-D3(BJ)": -26.2, "CCSD(T)": -25.6, "ωB97M-V in C-PCM": -22.9}], "agreement": {"margin": 4.0, "all methods": {"on_each_member's_sign": {"agree": 3, "disagree": 0}, "on_each_pair's_order": {"agree": 3, "disagree": 0}}, "PBE0-D3(BJ) against ωB97M-V": {"on_each_member's_sign": {"agree": 3, "disagree": 0}, "on_each_pair's_order": {"agree": 3, "disagree": 0}, "mean_difference": 0.0, "mean_absolute_difference_as_percent_of_the_mean_size": 1.2, "mean_absolute_difference_in_changes_between_members_as_percent_of_their_mean_size": 3.9}, "r²SCAN-D4 against ωB97M-V": {"on_each_member's_sign": {"agree": 3, "disagree": 0}, "on_each_pair's_order": {"agree": 3, "disagree": 0}, "mean_difference": -0.367, "mean_absolute_difference_as_percent_of_the_mean_size": 2.9, "mean_absolute_difference_in_changes_between_members_as_percent_of_their_mean_size": 9.4}, "LC-ωPBE-D3(BJ) against ωB97M-V": {"on_each_member's_sign": {"agree": 3, "disagree": 0}, "on_each_pair's_order": {"agree": 3, "disagree": 0}, "mean_difference": 0.667, "mean_absolute_difference_as_percent_of_the_mean_size": 2.9, "mean_absolute_difference_in_changes_between_members_as_percent_of_their_mean_size": 9.9}, "CCSD(T) against ωB97M-V": {"on_each_member's_sign": {"agree": 3, "disagree": 0}, "on_each_pair's_order": {"agree": 3, "disagree": 0}, "mean_difference": -0.0667, "mean_absolute_difference_as_percent_of_the_mean_size": 2.2, "mean_absolute_difference_in_changes_between_members_as_percent_of_their_mean_size": 7.2}, "ωB97M-V in C-PCM against ωB97M-V": {"on_each_member's_sign": {"agree": 3, "disagree": 0}, "on_each_pair's_order": {"agree": 3, "disagree": 0}, "mean_difference": 2.6, "mean_absolute_difference_as_percent_of_the_mean_size": 5.7, "mean_absolute_difference_in_changes_between_members_as_percent_of_their_mean_size": 6.9}}}]}